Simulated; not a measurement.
{"material": "amorphous Nb₁₁Te₈₉ oxide", "family": "optical oxide films and glasses", "design": {"base": "Te", "second": "Nb", "second_percent": 11, "third": null, "third_percent": 0, "fourth": null, "fourth_percent": 0}, "nominal_atomic_percent": {"Nb": 3.6, "O": 67.27, "Te": 29.13}, "method": "One cell of this glass, which learned potentials quenched from the melt and DFT then relaxed. One cell's values scatter about the glass's. Springs kept the hot anions from pairing. So fast a quench leaves more disorder than a real glass has, and the composition may really crystallise or unmix. VASP then calculated the cells in r²SCAN+rVV10 at one k-point, without spin. A cell counts as relaxed if no force is over 0.15 eV/Å. A learned potential proposes how the ions follow a strain or a field, and directions in which it slides are pinned. That can leave one cell's modulus a fifth too high. The moduli are Voigt's averages, an upper bound. Neighbours are counted within 1.32 times the cation's usual distance to its three nearest anions, and their means are over the cations. The mean bond length averages each kind of bond's median. The formation energy is from the elements' crystals and molecules, whose runs had their own cutoff and k-meshes, with no correction. The electrons' responses are plain r²SCAN's. The spectrum is of independent electrons on a finer mesh, with the empty bands raised by HSE06's shift. Tauc's line is fitted where α is 30,000 to 200,000 per cm, and no gap is given where it ends well below the cells' lowest transitions. The index is at 633 nm, from ε∞ in a finite field, with that spectrum's dispersion.", "check_against_measurements": {"summary": "Against measurements on dense films and bulk glasses of oxides and oxynitrides, this method's mean error, and its root-mean-square error in a change, were: density 1% low and 5% (45 cases); Young's modulus 18% low and 21% (29 cases); index 1% high and 3% (34 cases); dielectric constant κ 3% low and 37% (76 cases); Tauc gap 13% low and 23% (31 cases, and 1 with no value). Over amorphous materials of all sorts, they were 1% high and 2% for 50 bond lengths, and 1% high and 13% for 53 coordination numbers. No formation energy or thermal conductivity was compared.", "properties": {"density": {"bar": "met", "least_change_taken_as_resolved": "12%"}, "Young's modulus": {"bar": "missed, with an error in a change of 21% (23% among films), against a bar of 11% and 64% for predicting no change", "least_change_taken_as_resolved": "26%"}, "refractive index": {"bar": "missed, with an error in a change of 4.1% among films, against a bar of 3.5% and 19% for predicting no change", "least_change_taken_as_resolved": "7%"}, "dielectric constant κ": {"bar": "missed, with an error in a change of 37% (45% among films), against a bar of 15% and 90% for predicting no change", "least_change_taken_as_resolved": "57%"}, "Tauc gap": {"bar": "missed, with an error in a change of 23%, against a bar of 9% and 39% for predicting no change", "least_change_taken_as_resolved": "26%"}, "mean bond length": {"bar": "missed, with an error in a change of 2.7% among films, against a bar of 2% and 22% for predicting no change", "least_change_taken_as_resolved": "4%"}, "mean coordination number": {"bar": "missed, with an error in a change of 13% (15% among films), against a bar of 10% and 69% for predicting no change", "least_change_taken_as_resolved": "17%"}}}, "atoms_in_the_cell": {"Nb": 4, "O": 68, "Te": 29}, "density_g_per_cm3": 5.501, "youngs_modulus_gpa": 43.866, "mean_coordination": 4.273, "mean_bond_length_angstrom": 1.977, "formation_energy_ev_per_atom": -1.332, "bulk_modulus_gpa": 34.244, "shear_modulus_gpa": 17.048, "failures": [], "structure_from_the_learned_potential": {"cubic_cell_side_angstrom": 11.431, "positions_angstrom": {"Nb": [[9.07, 5.656, 2.692], [2.662, 9.19, 3.336], [2.606, 0.633, 7.285], [7.266, 7.9, 7.081]], "O": [[0.24, 4.211, 4.886], [6.603, 9.868, 10.439], [1.405, 0.469, 8.922], [10.689, 4.784, 2.125], [5.035, 7.098, 11.385], [4.057, 3.755, 10.276], [4.348, 8.625, 9.182], [1.833, 8.551, 5.209], [9.149, 6.458, 9.943], [2.87, 10.881, 2.106], [7.549, 8.205, 5.386], [2.071, 5.521, 9.72], [6.214, 9.542, 7.427], [9.277, 8.949, 11.236], [6.493, 5.499, 4.694], [7.339, 9.964, 1.456], [0.882, 9.995, 3.378], [11.105, 6.678, 6.536], [2.242, 7.398, 2.88], [0.879, 4.742, 7.632], [9.681, 2.023, 2.78], [9.786, 10.908, 1.358], [0.646, 2.47, 1.456], [4.112, 8.617, 1.872], [9.713, 7.083, 1.265], [2.117, 4.538, 2.604], [8.184, 5.177, 0.683], [8.466, 2.513, 5.302], [1.301, 2.895, 10.367], [9.609, 10.47, 6.42], [10.626, 1.125, 10.564], [7.775, 0.103, 4.145], [3.222, 10.64, 10.75], [0.733, 11.201, 6.047], [8.456, 2.773, 10.05], [7.041, 0.439, 8.766], [2.206, 7.372, 7.686], [7.247, 1.097, 0.575], [4.187, 1.455, 0.589], [8.18, 4.142, 3.147], [5.618, 6.703, 7.031], [5.384, 11.423, 2.829], [0.037, 8.963, 8.062], [9.785, 8.99, 3.241], [6.317, 3.539, 0.153], [9.309, 1.626, 7.832], [5.639, 2.455, 4.601], [0.514, 10.248, 10.873], [3.708, 5.019, 7.614], [4.07, 9.405, 4.533], [10.378, 0.039, 4.238], [8.689, 8.607, 8.186], [4.87, 5.963, 2.395], [3.931, 1.397, 8.173], [3.486, 0.835, 5.466], [6.721, 7.158, 9.306], [10.383, 3.855, 11.102], [0.891, 1.743, 4.029], [7.531, 6.928, 2.631], [1.437, 2.122, 6.752], [8.206, 6.1, 7.207], [9.735, 6.167, 4.392], [6.98, 3.277, 7.765], [3.966, 6.128, 5.058], [9.709, 4.481, 8.421], [3.14, 3.624, 5.012], [2.079, 8.066, 0.053], [3.025, 10.174, 7.284]], "Te": [[11.372, 1.501, 5.7], [4.844, 6.841, 9.496], [8.198, 7.22, 11.414], [7.774, 2.132, 3.624], [3.482, 6.861, 1.231], [10.529, 9.066, 1.466], [3.296, 8.485, 6.388], [3.889, 2.031, 4.086], [9.962, 10.015, 8.23], [11.233, 0.937, 2.575], [4.39, 10.891, 0.993], [0.629, 6.537, 8.339], [0.55, 4.23, 0.788], [8.234, 3.21, 0.504], [10.329, 2.746, 9.319], [5.208, 2.32, 10.581], [5.909, 6.944, 3.665], [5.606, 10.504, 8.943], [7.517, 1.602, 7.142], [10.277, 5.086, 5.889], [8.184, 10.983, 11.368], [1.118, 0.928, 10.776], [6.774, 10.213, 3.291], [7.999, 5.18, 8.851], [10.988, 9.738, 4.909], [2.51, 3.949, 8.724], [5.085, 5.013, 6.172], [1.975, 9.305, 10.08], [2.015, 5.137, 4.343]]}}, "structure_relaxed_by_dft": {"cubic_cell_side_angstrom": 11.591, "positions_angstrom": {"Nb": [[9.588, 5.555, 2.546], [2.686, 9.266, 3.489], [2.458, 0.635, 7.493], [7.325, 8.111, 7.197]], "O": [[11.378, 3.928, 5.507], [6.47, 10.187, 10.436], [0.965, 0.35, 8.91], [11.12, 4.696, 1.892], [4.951, 7.64, 11.558], [4.019, 3.804, 10.666], [4.392, 8.778, 9.137], [1.779, 8.646, 5.375], [9.208, 6.42, 10.042], [3.001, 10.995, 2.36], [7.762, 8.311, 5.512], [2.105, 5.649, 9.987], [6.279, 9.764, 7.481], [9.185, 8.953, 11.382], [6.554, 5.487, 4.718], [7.283, 10.284, 1.14], [0.903, 10.015, 3.479], [11.101, 6.637, 6.604], [2.504, 7.218, 3.269], [1.099, 4.978, 7.703], [9.799, 1.945, 2.79], [9.857, 11.172, 0.952], [0.517, 2.258, 1.347], [4.238, 8.637, 2.229], [9.926, 7.046, 1.109], [2.767, 4.606, 2.718], [8.439, 5.06, 0.698], [8.695, 2.461, 5.349], [1.402, 2.576, 10.528], [9.989, 10.797, 6.698], [10.533, 1.232, 10.512], [7.977, 0.169, 3.964], [2.871, 10.696, 10.959], [0.908, 11.463, 5.992], [8.629, 3.078, 10.117], [6.823, 0.613, 8.771], [2.149, 7.475, 7.752], [7.416, 1.156, 0.225], [4.282, 1.446, 0.773], [8.676, 4.191, 3.322], [5.682, 6.93, 6.987], [5.631, 11.474, 2.746], [0.018, 8.947, 7.961], [9.175, 9.421, 2.807], [6.409, 3.516, 0.126], [9.315, 1.663, 8.029], [5.915, 2.347, 4.854], [0.185, 9.829, 10.967], [3.917, 5.204, 7.859], [3.913, 9.72, 4.758], [10.556, 11.573, 4.311], [8.802, 8.827, 8.254], [5.264, 6.125, 2.317], [3.526, 1.326, 8.72], [3.735, 1.012, 5.979], [6.77, 7.333, 9.452], [10.815, 3.988, 10.982], [0.746, 1.947, 4.084], [7.929, 6.826, 2.709], [1.429, 2.226, 6.85], [8.217, 6.295, 7.362], [10.41, 6.193, 4.165], [7.074, 3.348, 7.768], [3.985, 6.215, 5.161], [9.736, 4.522, 8.293], [3.513, 3.724, 5.243], [2.055, 8.386, 0.86], [2.901, 10.326, 7.481]], "Te": [[11.468, 1.897, 5.819], [4.921, 7.087, 9.732], [8.337, 7.084, 0.014], [7.985, 2.188, 3.669], [3.682, 6.966, 1.425], [10.399, 9.342, 1.308], [3.236, 8.679, 6.587], [4.115, 2.063, 4.468], [10.21, 10.086, 8.416], [11.372, 0.909, 2.72], [4.503, 11.07, 1.239], [0.501, 6.735, 8.302], [0.768, 3.948, 0.519], [8.265, 3.101, 0.416], [10.443, 2.823, 9.285], [5.098, 2.334, 10.815], [6.319, 7.003, 3.647], [5.485, 10.706, 8.922], [7.576, 1.639, 7.219], [10.048, 5.247, 5.811], [8.189, 11.115, 11.216], [0.833, 0.754, 10.775], [7.312, 10.26, 3.076], [8.06, 5.22, 8.889], [11.394, 10.093, 5.226], [2.56, 4.253, 8.826], [5.211, 5.176, 6.294], [1.913, 9.106, 10.71], [2.376, 5.389, 4.307]]}}, "run_times": ["melt and quench on the learned potential PET-MAD-S 1.6 (with VASP's single points, to correct its pressure), 6 runs (97 to 101 atoms): 5,233 to 8,472 s each on 4 vCPUs (AMD EPYC).", "r²SCAN+rVV10 relaxation in VASP, 6 runs (97 to 101 atoms): 429 to 2,469 s each on 16 vCPUs (AMD EPYC, Intel Xeon).", "r²SCAN response to a field in VASP, 4 runs (97 to 101 atoms): 1,454 to 2,939 s each on 16 vCPUs (AMD EPYC, Intel Xeon).", "r²SCAN+rVV10 force constants in VASP, 4 runs (97 to 101 atoms): 435 to 937 s each on 16 vCPUs (AMD EPYC, Intel Xeon).", "r²SCAN+rVV10 elastic constants in VASP, 6 runs (97 to 101 atoms): 847 to 1,670 s each on 16 vCPUs (AMD EPYC, Intel Xeon).", "HSE06 levels in VASP, 4 runs (97 to 101 atoms): 206 to 211 s each on 16 vCPUs (AMD EPYC, Intel Xeon).", "r²SCAN optical spectrum in VASP, 4 runs (97 to 101 atoms): 870 to 1,493 s each on 16 vCPUs (AMD EPYC, Intel Xeon)."]}